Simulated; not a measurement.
{"formula": "Ba5Au5Zn2", "space_group": "C2/m", "property": "Mössbauer parameters", "of": {"nucleus": "197Au"}, "method": {"name": "r²SCAN", "program": "dft", "known_error": "Those of linear gold(I) were 11 to 38% too small, and those of square-planar gold(III) up to 1.9 mm/s off, most of all where the measured one is near zero."}, "notes": ["Spin–orbit coupling is left out, which can move the gradients at and beside Au. In our tests it moved some heavy elements' by next to nothing, and Bi's in Bi₂Se₃ by over half.", "The line was fitted to shifts from −1.47 to +2.45 mm/s, so one outside that range may be further off."], "values": {"sites": {"Au1": {"isomer_shift_mm_per_s": null, "quadrupole_splitting_mm_per_s": -2.23, "Vzz_1e21_V_per_m2": -20.7, "asymmetry": 0.32, "Vzz_axis": "along c"}, "Au2": {"isomer_shift_mm_per_s": null, "quadrupole_splitting_mm_per_s": 1.78, "Vzz_1e21_V_per_m2": 16.5, "asymmetry": 0.34, "Vzz_axis": "at 87° to its shortest bond (to Zn)"}, "Au3": {"isomer_shift_mm_per_s": null, "quadrupole_splitting_mm_per_s": -2.56, "Vzz_1e21_V_per_m2": -24.2, "asymmetry": 0.05, "Vzz_axis": "towards a neighbouring Zn"}}}, "structure": {"cell": {"a": 17.163, "b": 4.464, "c": 12.979, "beta": 131.64}, "sites": [["Ba", "2a", 0, 0, 0], ["Ba", "4i", 0.3205, 0, 0.421], ["Ba", "4i", 0.3773, 0, 0.182], ["Au", "2c", 0, 0, 0.5], ["Au", "4i", 0.0738, 0, 0.3206], ["Au", "4i", 0.2988, 0, 0.8533], ["Zn", "4i", 0.3815, 0, 0.7347]], "relaxed_in": "r²SCAN", "starting_structure": "a calculated one from the Alexandria database"}, "ground_state": {"method": "r²SCAN", "program": "dft", "energy_above_hull_meV_per_atom": 42, "magnetic_order": "none"}, "notes_on_the_results": {"notes": ["The parameters are for atoms at rest. Velocities are for the γ ray of 77.3 keV. The splitting has the sign of eQVzz, for the ground level's tabulated quadrupole moment Q of +547 mb (Stone, IAEA, INDC(NDS)-0833, 2021). A site's number counts its element's sites in the structure's order.", "At Au1 the isomer shift comes out as +6.47 mm/s.", "At Au2 the isomer shift comes out as +6.56 mm/s.", "At Au3 the isomer shift comes out as +6.93 mm/s.", "By Löwdin's projections in the DFT code, Au1's d orbitals hold 9.75 electrons, and dxy + dx²−y² − (dxz + dyz)/2 − dz² is −0.01, with z along the axis of Vzz; Au2's d orbitals hold 9.73 electrons, and dxy + dx²−y² − (dxz + dyz)/2 − dz² is 0.00, with z along the axis of Vzz; Au3's d orbitals hold 9.74 electrons, and dxy + dx²−y² − (dxz + dyz)/2 − dz² is +0.02, with z along the axis of Vzz. These counts move charge from anions to cations, so they compare only between sites with like neighbours, and to about 0.03 electron. A positive imbalance makes Vzz more positive, but uneven p orbitals, which aren't counted, often outweigh it.", "The isomer shift is against a source in Pt, from the density at the nucleus by a straight line that is fitted to the measured shifts of 12 sites. It misses those by nearly a fifth of their range, so the shift isn't given as a value."]}, "run_times": {"this_property": ["r²SCAN single point with electric field gradients (12 atoms, 540 k-points): 59 s on 16 vCPUs (Intel Xeon).", "r²SCAN single point with electric field gradients on a coarser k-mesh as a check (12 atoms, 300 k-points): 94 s on 4 vCPUs (Intel Xeon).", "r²SCAN single point (12 atoms, 300 k-points): 23 s on 16 vCPUs (AMD EPYC).", "Together these used 28 vCPU-minutes."]}}